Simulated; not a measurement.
{"formula": "MgIr4Sn6", "space_group": "I-42m", "property": "electric field gradients and quadrupole couplings", "method": {"name": "r²SCAN", "program": "dft", "known_error": "These runs use's own PAW data, which differ from the ground state's."}, "notes": ["The gradients are for atoms at rest. Vzz is the tensor's principal value of largest size. A coupling is the size of eQVzz/h, for the isotope's tabulated quadrupole moment Q (Stone, IAEA, INDC(NDS)-0833, 2021). A site's number counts its element's sites in the structure's order.", "Spin–orbit coupling is left out, which can move the gradients at and beside Ir and Sn. In our tests it moved some heavy elements' by next to nothing, and Bi's in Bi₂Se₃ by over half."], "caution": "Some of these results are doubtful; see the notes after them.", "values": {"sites": {"Mg": {"Vzz_1e21_V_per_m2": 1.77, "asymmetry": 0.0, "isotope": "25Mg", "quadrupole_coupling_size_MHz": 8.52, "highest_NQR_line_MHz": 2.56}, "Ir": {"Vzz_1e21_V_per_m2": 4.15, "asymmetry": 0.43, "Vzz_axis": "at right angles to c", "isotope": "191Ir", "quadrupole_coupling_size_MHz": 81.9, "highest_NQR_line_MHz": 42.2}, "Sn1": {"Vzz_1e21_V_per_m2": 30.7, "asymmetry": 0.67}, "Sn2": {"Vzz_1e21_V_per_m2": -25.8, "asymmetry": 0.17}}}, "structure": {"cell": {"a": 6.912, "c": 9.723}, "sites": [["Mg", "2a", 0, 0, 0], ["Ir", "8i", 0.1888, 0.1888, 0.4233], ["Sn", "4c", 0, 0.5, 0], ["Sn", "8i", 0.1597, 0.1597, 0.7055]], "relaxed_in": "r²SCAN", "starting_structure": "a calculated one from the Alexandria database"}, "ground_state": {"method": "r²SCAN", "program": "dft", "energy_above_hull_meV_per_atom": 23, "magnetic_order": "none"}, "notes_on_the_results": {"notes": ["At Ir, a coarser mesh of k-points changes the gradient by 6%.", "By Löwdin's projections in the DFT code, Ir's d orbitals hold 8.26 electrons, and dxy + dx²−y² − (dxz + dyz)/2 − dz² is +0.11, with z along the axis of Vzz. These counts move charge from anions to cations, so they compare only between sites with like neighbours, and to about 0.03 electron. A positive imbalance makes Vzz more positive, but uneven p orbitals, which aren't counted, often outweigh it.", "The gradient at Ir is less sure than the known error says.", "At Mg, Sn1 and Sn2, a coarser mesh of k-points may change the gradient by up to a quarter, or by 0.04 × 10²¹ V/m² where it is small."]}, "run_times": {"this_property": ["r²SCAN single point with electric field gradients (11 atoms, 9×9×9 k-mesh): 2.2 min on 4 vCPUs (Intel Xeon).", "r²SCAN single point with electric field gradients on a coarser k-mesh as a check (11 atoms, 7×7×7 k-mesh): 46 s on 4 vCPUs (Intel Xeon).", "r²SCAN single point (11 atoms, 7×7×7 k-mesh): 36 s on 4 vCPUs (AMD EPYC).", "Together these used 14 vCPU-minutes."]}}